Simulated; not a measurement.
{"material": "amorphous Si₄₉N₂₀H₁₇C₁₄ at 2.000 g/cm³", "family": "covalent amorphous films", "design": {"base": "Si", "second": "C", "second_percent": 14, "third": "H", "third_percent": 17, "fourth": "N", "fourth_percent": 20, "packing": 79}, "nominal_atomic_percent": {"C": 14.0, "H": 17.0, "N": 20.0, "Si": 49.0}, "method": "One cell of this glass, which learned potentials quenched from the melt and DFT then relaxed. One cell's values scatter about the glass's. Springs hindered gas molecules from forming while it was hot, and where there is Si they also hinder any O from bonding to C or H. The density is an input. So fast a quench leaves far more dangling bonds than a real film has, and the composition may really crystallise or unmix. VASP then calculated the cells in r²SCAN+rVV10 at one k-point, without spin. A cell counts as relaxed if no force is over 0.15 eV/Å. A learned potential proposes how the ions follow a strain or a field, and directions in which it slides are pinned. That can leave one cell's modulus a fifth too high. The moduli are Voigt's averages, an upper bound. Neighbours are counted within 0.4 Å of the sum of their covalent radii but not across four-membered rings, and their means are over the atoms other than hydrogen. The mean bond length averages each kind of bond's median, and leaves out bonds to hydrogen. The formation energy is from the elements' crystals and molecules, whose runs had their own cutoff and k-meshes, with no correction. The electrons' responses are plain r²SCAN's. The spectrum is of independent electrons on a finer mesh, with the empty bands raised by HSE06's shift. The index is at 633 nm, from ε∞ in a finite field, with that spectrum's dispersion. A defect's absorption can pull a cell's index below √ε∞.", "check_against_measurements": {"summary": "Against measurements on deposited films, at their measured densities, this method's mean error, and its root-mean-square error in a change, were: Young's modulus 15% high and 31% (9 cases, and 4 with no value); index 31% high and 76% (10 cases, and 7 with no value); dielectric constant κ 4% low and 23% (13 cases, and 1 with no value). Over amorphous materials of all sorts, they were 1% high and 2% for 50 bond lengths, and 1% high and 13% for 53 coordination numbers. The index did no better than predicting no change. No formation energy or thermal conductivity was compared.", "properties": {"Young's modulus": {"bar": "missed, with an error in a change of 31%, against a bar of 22% and 143% for predicting no change", "least_change_taken_as_resolved": "37%"}, "dielectric constant κ": {"bar": "missed, with an error in a change of 23%, against a bar of 15% and 40% for predicting no change", "least_change_taken_as_resolved": "27%"}, "mean bond length": {"bar": "missed, with an error in a change of 2.7% among films, against a bar of 2% and 22% for predicting no change", "least_change_taken_as_resolved": "4%"}, "mean coordination number": {"bar": "missed, with an error in a change of 13% (15% among films), against a bar of 10% and 69% for predicting no change", "least_change_taken_as_resolved": "17%"}}, "failed": {"refractive index": "an error in a change of 76%, against a bar of 3.5% and 18% for predicting no change"}}, "atoms_in_the_cell": {"C": 16, "H": 19, "N": 23, "Si": 56}, "density_g_per_cm3": 2.0, "youngs_modulus_gpa": 92.07, "mean_coordination": 3.663, "mean_bond_length_angstrom": 1.935, "formation_energy_ev_per_atom": -0.224, "pressure_gpa": -4.006, "bulk_modulus_gpa": 44.668, "shear_modulus_gpa": 39.806, "failures": [], "structure_from_the_learned_potential": {"cubic_cell_side_angstrom": 12.048, "positions_angstrom": {"C": [[11.207, 3.576, 8.453], [10.097, 9.822, 8.508], [0.173, 10.937, 1.497], [10.29, 11.181, 11.172], [8.834, 10.608, 4.186], [8.147, 7.605, 8.451], [10.944, 6.721, 8.355], [9.306, 9.465, 1.599], [9.062, 1.058, 4.912], [9.649, 0.521, 1.621], [9.907, 8.13, 5.796], [9.738, 7.985, 10.948], [9.818, 4.976, 10.756], [6.864, 0.376, 2.626], [2.391, 8.04, 0.046], [0.555, 1.952, 1.653]], "H": [[4.527, 9.105, 10.899], [7.442, 2.531, 6.571], [5.915, 4.243, 0.648], [2.764, 8.829, 8.747], [7.487, 6.483, 10.754], [3.403, 6.094, 1.779], [1.49, 5.037, 4.018], [3.655, 0.37, 10.234], [11.457, 3.688, 3.425], [5.76, 10.524, 10.122], [0.631, 10.485, 7.807], [2.86, 3.374, 9.475], [3.954, 8.376, 2.311], [5.435, 10.6, 4.188], [1.741, 8.968, 5.203], [1.183, 1.957, 8.28], [4.775, 3.932, 10.77], [3.126, 5.854, 5.609], [2.04, 11.183, 8.995]], "N": [[0.367, 3.412, 11.245], [11.792, 1.719, 6.182], [0.601, 6.631, 6.005], [9.261, 6.342, 1.429], [1.547, 7.562, 2.908], [0.366, 5.14, 1.451], [11.064, 6.414, 3.6], [0.28, 6.531, 11.043], [10.041, 1.946, 10.844], [10.092, 3.469, 1.192], [0.153, 9.489, 10.914], [1.375, 3.915, 6.317], [11.551, 9.358, 3.78], [2.996, 2.33, 11.919], [10.246, 5.131, 5.876], [7.653, 2.184, 0.351], [2.513, 5.156, 11.342], [11.542, 7.975, 1.237], [11.736, 0.675, 3.754], [7.475, 11.409, 11.96], [11.127, 0.464, 8.573], [10.933, 11.105, 6.004], [1.146, 0.317, 11.222]], "Si": [[1.458, 1.335, 3.316], [2.867, 7.361, 8.468], [3.335, 3.677, 10.862], [10.702, 6.535, 10.205], [7.829, 5.879, 7.924], [7.186, 10.421, 10.47], [0.858, 4.995, 11.826], [9.747, 7.865, 0.734], [9.948, 0.456, 9.884], [6.657, 0.8, 0.755], [7.976, 9.38, 3.119], [11.038, 6.614, 5.336], [1.249, 9.094, 3.821], [11.781, 1.883, 7.893], [5.942, 10.751, 2.792], [3.918, 11.038, 1.397], [8.286, 7.574, 4.765], [11.443, 0.502, 2.094], [8.733, 4.725, 4.934], [9.236, 4.846, 0.526], [3.352, 9.66, 11.613], [2.446, 6.754, 10.659], [7.932, 2.498, 5.151], [10.868, 3.422, 10.341], [0.709, 6.692, 7.79], [0.156, 6.655, 2.377], [8.009, 11.661, 5.704], [7.205, 3.842, 0.041], [8.513, 11.088, 8.549], [0.037, 11.099, 11.715], [8.658, 0.226, 3.251], [3.989, 2.289, 3.072], [9.366, 6.143, 3.195], [4.215, 1.358, 0.916], [1.286, 1.932, 11.973], [2.485, 11.517, 10.358], [11.661, 3.572, 1.957], [7.922, 4.99, 10.152], [0.855, 2.652, 5.282], [7.98, 8.088, 10.172], [10.351, 9.796, 4.988], [10.532, 9.563, 10.297], [0.832, 4.321, 7.946], [10.133, 5.061, 7.631], [9.716, 8.141, 7.704], [2.902, 7.48, 1.791], [11.294, 10.973, 7.693], [10.861, 0.625, 5.208], [1.736, 5.425, 5.422], [9.093, 11.096, 0.548], [6.827, 5.897, 5.724], [1.864, 11.024, 2.561], [11.145, 9.565, 2.139], [9.374, 2.017, 0.496], [0.573, 8.116, 11.843], [6.06, 1.579, 3.867]]}}, "structure_relaxed_by_dft": {"cubic_cell_side_angstrom": 12.048, "positions_angstrom": {"C": [[11.192, 3.578, 8.461], [10.114, 9.819, 8.501], [0.191, 10.929, 1.487], [10.297, 11.178, 11.171], [8.833, 10.611, 4.175], [8.173, 7.568, 8.452], [10.949, 6.719, 8.341], [9.318, 9.463, 1.599], [9.053, 1.048, 4.914], [9.669, 0.523, 1.622], [9.913, 8.148, 5.785], [9.746, 7.978, 10.952], [9.798, 4.985, 10.75], [6.876, 0.357, 2.629], [2.403, 8.024, 0.041], [0.586, 1.951, 1.664]], "H": [[4.49, 9.126, 10.813], [7.486, 2.568, 6.599], [5.919, 4.235, 0.685], [2.558, 8.845, 8.921], [7.446, 6.515, 10.777], [3.382, 6.054, 1.771], [1.528, 5.084, 4.005], [3.67, 0.369, 10.269], [11.476, 3.699, 3.455], [5.761, 10.594, 10.16], [0.662, 10.522, 7.828], [2.819, 3.316, 9.491], [4.007, 8.328, 2.307], [5.378, 10.538, 4.112], [1.764, 9.01, 5.197], [1.194, 1.923, 8.271], [4.781, 3.915, 10.735], [3.127, 5.877, 5.664], [2.055, 11.239, 8.978]], "N": [[0.358, 3.41, 11.25], [11.762, 1.742, 6.18], [0.595, 6.647, 6.0], [9.287, 6.347, 1.436], [1.558, 7.571, 2.905], [0.366, 5.141, 1.463], [11.072, 6.431, 3.604], [0.277, 6.521, 11.048], [10.019, 1.941, 10.843], [10.103, 3.469, 1.194], [0.158, 9.479, 10.919], [1.322, 3.951, 6.297], [11.558, 9.372, 3.779], [3.009, 2.329, 11.94], [10.24, 5.151, 5.864], [7.656, 2.201, 0.367], [2.504, 5.141, 11.334], [11.562, 7.968, 1.238], [11.763, 0.695, 3.771], [7.49, 11.41, 11.975], [11.106, 0.468, 8.564], [10.946, 11.108, 6.002], [1.149, 0.322, 11.216]], "Si": [[1.537, 1.306, 3.313], [2.861, 7.427, 8.485], [3.332, 3.663, 10.856], [10.698, 6.534, 10.188], [7.777, 5.889, 7.88], [7.187, 10.427, 10.502], [0.855, 4.984, 11.841], [9.769, 7.871, 0.738], [9.922, 0.441, 9.885], [6.662, 0.805, 0.772], [7.983, 9.367, 3.092], [11.032, 6.639, 5.334], [1.257, 9.105, 3.813], [11.782, 1.882, 7.895], [5.953, 10.714, 2.742], [3.927, 11.021, 1.343], [8.288, 7.609, 4.733], [11.47, 0.504, 2.11], [8.731, 4.682, 4.912], [9.247, 4.853, 0.532], [3.338, 9.647, 11.588], [2.405, 6.738, 10.638], [7.93, 2.499, 5.158], [10.856, 3.42, 10.344], [0.714, 6.723, 7.79], [0.167, 6.655, 2.392], [7.91, 11.675, 5.637], [7.206, 3.856, 0.059], [8.494, 11.024, 8.524], [0.045, 11.09, 11.717], [8.683, 0.225, 3.241], [3.972, 2.287, 3.134], [9.367, 6.162, 3.206], [4.212, 1.348, 0.938], [1.291, 1.928, 11.983], [2.482, 11.531, 10.359], [11.674, 3.562, 1.979], [7.922, 4.986, 10.092], [0.818, 2.668, 5.268], [8.014, 8.061, 10.179], [10.35, 9.81, 4.986], [10.547, 9.563, 10.293], [0.805, 4.345, 7.942], [10.122, 5.056, 7.613], [9.723, 8.149, 7.682], [2.92, 7.46, 1.794], [11.312, 10.976, 7.685], [10.851, 0.624, 5.201], [1.738, 5.456, 5.418], [9.12, 11.096, 0.556], [6.836, 5.892, 5.661], [1.878, 11.005, 2.53], [11.149, 9.573, 2.138], [9.384, 2.012, 0.507], [0.587, 8.114, 11.848], [6.053, 1.422, 3.995]]}}, "run_times": ["melt and quenches on learned NEPs in LAMMPS, and an anneal on PET-MAD-S 1.6, 6 runs (113 to 114 atoms): 5,667 to 5,821 s each on 4 vCPUs (AMD EPYC).", "r²SCAN+rVV10 relaxation in VASP, 6 runs (113 to 114 atoms): 386 to 1,902 s each on 16 vCPUs (AMD EPYC, Intel Xeon).", "r²SCAN response to a field in VASP, 3 runs (114 atoms): 753 to 1,788 s each on 16 vCPUs (Intel Xeon).", "r²SCAN response to a field in VASP (again, by damped steps, as the Born charges had missed their sum rule), 2 runs (114 atoms): 4,118 to 5,188 s each on 16 vCPUs (AMD EPYC).", "r²SCAN+rVV10 force constants in VASP, 2 runs (114 atoms): 676 to 934 s each on 16 vCPUs (AMD EPYC).", "r²SCAN+rVV10 elastic constants in VASP, 6 runs (113 to 114 atoms): 998 to 1,988 s each on 16 vCPUs (AMD EPYC, Intel Xeon).", "HSE06 levels in VASP, 4 runs (113 to 114 atoms): 87 to 733 s each on 16 vCPUs (AMD EPYC, Intel Xeon).", "r²SCAN optical spectrum in VASP, 4 runs (113 to 114 atoms): 464 to 696 s each on 16 vCPUs (AMD EPYC, Intel Xeon).", "r²SCAN response to a field in VASP (again, by damped steps, as the Born charges had missed their sum rule), with no result: 4,775 s on 16 vCPUs (Intel Xeon).", "r²SCAN response to a field in VASP, with no result: 57 s on 16 vCPUs (Intel Xeon)."]}